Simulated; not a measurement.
{"formula": "Ni5SiS2", "space_group": "I4/mmm", "property": "magnetic moments under pressure", "method": {"name": "r²SCAN+rVV10, from cells of slightly less and more volume with the shape and atoms relaxed, at 0 K", "program": "dft", "known_error": "In our tests of r²SCAN on three strongly magnetic metals, the net moment's fall with pressure was within 12% of the measured one in two of them, but three times too small in YFe₂, and in 29 crystals whose d ln m/d ln V was 1 or more, another meta-GGA found no magnetic order in half, and typically differed by a factor of two in the rest."}, "notes": ["Its molecules, chains or layers are only weakly bound to one another, so the modulus, and any slope per GPa, is rough."], "caution": "The crystal's structure or ground state is in some doubt; see the notes after the results.", "values": {"log_moment_slope_with_log_volume": 2.05, "hydrostatic_bulk_modulus_GPa": 59.2}, "structure": {"cell": {"a": 3.501, "c": 17.006}, "sites": [["Ni", "2a", 0, 0, 0], ["Ni", "8g", 0, 0.5, 0.1002], ["Si", "2b", 0, 0, 0.5], ["S", "4e", 0, 0, 0.1779]], "relaxed_in": "r²SCAN+rVV10", "starting_structure": "a guess, made by putting other elements into a known structure and scaling its cell"}, "ground_state": {"method": "r²SCAN+rVV10", "program": "dft", "energy_above_hull_meV_per_atom": 7, "magnetic_order": "antiferromagnetic", "kind_of_order_is_decided_in_this_method": false}, "notes_on_the_results": {"notes": ["With 2% less and more volume (steps of 0.02 in ln V), and the shape and atoms relaxed, in the same magnetic order, the pressure changes by +1.34 and −1.03 GPa, which is a bulk modulus of 59.2 GPa. Each 1% of volume changes a by 0.14% and c by 0.73%.", "The integral of the spin density's size, which is 0.17 μB per atom, changes by −4.74% when squeezed and by +3.47% when stretched, so d ln m/d ln V is 2.05.", "The remaining notes are on the crystal's structure and ground state.", "The magnetic order is undecided, since the lowest states are too close to rank with confidence. DFT often gives a metal weak moments that the real one lacks, so this one's may not be real."]}, "run_times": {"this_property": ["r²SCAN+rVV10 relaxation in a fixed cell, 5 runs (8 atoms, 800 k-points, spin-polarised): from 13 s (1 step) to 50 s (4 steps) on 16 vCPUs, summing to 2.2 min."]}}